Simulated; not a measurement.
{"formula": "BaFe2(P2O7)F2", "space_group": "Pmmn", "property": "surface energy and band edges", "of": {"face": "(0 2 1)", "termination": "O (out of OF), with 2 O at 0.70 Å, F (out of OF) at 1.07 Å and P at 1.42 Å beneath it as cut"}, "method": {"name": "r²SCAN+U (U = 2.5 eV on Fe) on a slab", "program": "dft", "known_error": "Magnets with a gap are untested, and on ten faces of other crystals ionisation energies were on average 0.8 eV too low in r²SCAN and 0.4 eV off in HSE06, and up to 1.7 and 1.1 too low. No slab in those tests had a U."}, "notes": ["Those differ slightly, which adds to the error of any difference between the runs, and can by itself fail a check.", "The slab was started in the crystal's magnetic order, and no other was tried at the face.", "The band edges are the crystal's own, and leave out the face's states in the gap.", "The moments are sizes, for each element's outermost atoms, however deep those lie. Each is within a sphere whose radius is about 0.4 of its atom's shortest bond, so a change in that bond at the face changes the value by that alone.", "The cut isn't flat, but goes round some atoms.", "The cut breaks 7.7 Fe–O (2.03 to 2.15 Å) and 3.9 Ba–F (2.73 to 2.90 Å) bonds per nm², for the two new faces together.", "The slab is bare and stoichiometric. A learned potential (PET-OMat) chose its cut and starting positions, from which r²SCAN+U relaxed it, with its middle held. A reconstruction may have been missed.", "The remaining notes are on the crystal's structure and ground state.", "In our tests on oxides, the gap in r²SCAN with a U missed measured ones by 0.5 eV on average, and was about as often too wide as too narrow.", "r²SCAN+U can choose the wrong magnetic order, or give one to a crystal that really has none."], "caution": "Some of these results are doubtful; see the notes after them.", "values": {"surface_energy_J_per_m2": 0.68, "ionisation_energy_eV": 6.7, "electron_affinity_eV": 3.21, "gap_at_face_eV": 2.83, "filled_surface_states_above_valence_top_eV": 0.19, "empty_surface_states_below_conduction_bottom_eV": 0.48, "tensile_surface_stress_averaged_over_directions_N_per_m": 1.0, "outer_atoms_move_out_from_slab_middle_A": {"O": 0.12}, "moment_within_spheres_of_topmost_atoms_μB": {"Fe": 3.42}, "their_moment_within_spheres_in_the_crystal_μB": {"Fe": 3.45}}, "structure": {"origin_choice": 2, "cell": {"a": 6.888, "b": 11.848, "c": 4.595}, "sites": [["Ba", "2a", 0.25, 0.25, 0.3913], ["Fe", "4c", 0, 0, 0], ["P", "4e", 0.25, 0.6257, 0.5134], ["O", "2b", 0.25, 0.75, 0.3702], ["O", "4e", 0.25, 0.5476, 0.2521], ["O", "8g", 0.0657, 0.6167, 0.6925], ["F", "4e", 0.25, 0.1135, 0.8688]], "relaxed_in": "r²SCAN+U (U = 2.5 eV on Fe)", "starting_structure": "a measured one from the Crystallography Open Database", "slab": {"atoms": 168, "thickness_A": 21.8, "surface_cell": {"a": 6.89, "b": 14.99, "gamma": 90.0}}}, "ground_state": {"method": "r²SCAN+U", "program": "dft", "energy_above_hull_meV_per_atom": 0, "magnetic_order": "antiferromagnetic"}, "notes_on_the_results": {"notes": ["A calculation of the band edges in HSE06 failed.", "The surface stress isn't converged with thickness: a thinner slab gives 1.3 N/m.", "In the slab's middle, the orbitals that have a U started from the crystal's own filling. Near its faces they went on from a thinner slab's, which had started from that too. The free atoms were slightly shaken. Some or all of the outer Fe ions ended in another filling than the crystal's. The outer ions' other fillings weren't searched, and one may lie lower."]}, "run_times": {"this_property": ["The learned potential PET-OMat, first guess at the structure, which DFT may not use (56 atoms): 12 s on 4 vCPUs (Intel Xeon).", "The learned potential PET-OMat, screening and relaxations of candidate slabs, 5 runs: from 15 s (at most 96 atoms) to 24 min (at most 200 atoms, 10 faces) on 16 vCPUs, summing to 36 min.", "r²SCAN+U relaxation in a fixed cell, 8 runs (spin-polarised): from 2.9 min (56 atoms, 24 k-points, 6 steps) to 17 min (112 atoms, 4 k-points, cell with vacuum, 12 steps) on 16 vCPUs, summing to 75 min.", "r²SCAN+U relaxation in a fixed cell (168 atoms, 6 k-points, spin-polarised, cell with vacuum, 8 steps): 12 min on 32 vCPUs (AMD EPYC).", "r²SCAN+U single point, 12 runs (spin-polarised): from 23 s (56 atoms, 3×3×3 k-mesh) to 8.0 min (168 atoms, 6 k-points, cell with vacuum) on 16 vCPUs (AMD EPYC), summing to 34 min.", "r²SCAN+U single point with band energies, 5 runs (spin-polarised): from 19 s (56 atoms, 12 k-points, bands at 1 k-point) to 16 min (168 atoms, 6 k-points, bands at 17 k-points, cell with vacuum) on 16 vCPUs (AMD EPYC), summing to 38 min.", "HSE06 single point (56 atoms, 8 k-points, spin-polarised): 64 s on 32 vCPUs (AMD EPYC).", "HSE06 single point, with its SCF unconverged, 3 runs (112 atoms, spin-polarised, cell with vacuum): from 16 min to 80 min (both of those: 2 k-points) on 32 vCPUs, summing to 2.3 h.", "HSE06 single point (56 atoms, 4 k-points, spin-polarised, cell with vacuum): 94 min on 16 vCPUs (AMD EPYC).", "HSE06 single point (112 atoms, 4 k-points, spin-polarised, cell with vacuum): 5.5 h on 32 vCPUs (AMD EPYC).", "Together these used 330 vCPU-hours.", "These runs were for 3 cuts of its faces together."]}}